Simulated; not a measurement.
{"formula": "ZnCN2", "space_group": "I-42d", "property": "Seebeck coefficient against doping and temperature", "of": {"carriers": "electrons"}, "method": {"name": "Boltzmann equation at a constant relaxation time, on HSE06's bands with spin–orbit coupling, as our own script fitted them to its levels and r²SCAN's", "program": "The DFT code and BoltzTraP2 26.3.1", "known_error": "In our only tests with gaps over 1 eV in r²SCAN, on three oxides and TiCoSb, whose gaps reach 2.2 eV, it fell short of all 14 measured coefficients, typically by a third."}, "notes": ["BoltzTraP2 interpolated the bands from 120 k-points that symmetry leaves distinct, and misses further points near the edges by about 1 meV.", "Each mass is that of one parabolic band with as many electrons and the same conductivity or Seebeck coefficient.", "The values without an axis are for grains of all orientations side by side.", "While one sign of carrier conducts, the coefficient depends on how the relaxation time changes with energy, and not on its length. The second set of values has scattering in proportion to the density of states, which in doped crystals missed measurements by more, nearly always falling short, and sometimes had the wrong sign.", "The highest power factor is sought among the dopings of 10¹⁷ to 10²¹ per cm³ that give the coefficient the carriers' own sign, and leave the Fermi level within 0.5 eV of the gap.", "Doping only moves the Fermi level in the static crystal's bands, which is crude at 10²¹ per cm³. Phonon drag and polarons are left out, and whether the crystal can be so doped or so heated isn't calculated.", "The remaining notes are on the crystal's structure and ground state.", "The gap in r²SCAN is typically 20 to 30% too narrow, by our tests."], "caution": "The crystal's structure or ground state is in some doubt; see the notes after the results.", "values": {"net_doping_per_cm3": [1e+18, 1e+19, 1e+20, 1e+21], "seebeck_coefficient_microvolt_per_K": {"300 K": [-462, -268, -102, -27], "600 K": [-552, -355, -170, -53], "900 K": [-606, -408, -218, -80]}, "seebeck_coefficient_with_scattering_by_density_of_states_microvolt_per_K": {"300 K": [-412, -222, -73, -16], "600 K": [-504, -308, -129, -25], "900 K": [-555, -358, -170, -32]}, "seebeck_coefficient_by_axis_microvolt_per_K": {"a": {"300 K": [-462, -267, -102, -25], "600 K": [-552, -354, -169, -51], "900 K": [-604, -407, -216, -76]}, "c": {"300 K": [-464, -270, -103, -31], "600 K": [-555, -358, -172, -58], "900 K": [-610, -412, -222, -87]}}, "conductivity_over_relaxation_time_1e18_per_ohm_m_s": {"300 K": [0.035, 0.35, 3.5, 30], "600 K": [0.035, 0.34, 3.4, 30], "900 K": [0.034, 0.33, 3.3, 29]}, "conductivity_over_relaxation_time_by_axis_1e18_per_ohm_m_s": {"a": {"300 K": [0.037, 0.37, 3.6, 30], "600 K": [0.036, 0.36, 3.5, 30], "900 K": [0.035, 0.35, 3.4, 29]}, "c": {"300 K": [0.032, 0.32, 3.2, 30], "600 K": [0.032, 0.32, 3.2, 30], "900 K": [0.031, 0.31, 3.1, 29]}}, "fermi_level_above_the_conduction_band_bottom_eV": {"300 K": [-0.07, -0.01, 0.09, 0.42], "600 K": [-0.2, -0.08, 0.07, 0.42], "900 K": [-0.35, -0.17, 0.03, 0.4]}, "conductivity_mass_in_electron_masses": {"300 K": [0.8, 0.8, 0.81, 0.94], "600 K": [0.82, 0.82, 0.83, 0.95], "900 K": [0.84, 0.84, 0.85, 0.96]}, "seebeck_mass_in_electron_masses": {"300 K": [0.79, 0.79, 0.8, 0.91], "600 K": [0.79, 0.79, 0.79, 0.9], "900 K": [0.8, 0.8, 0.8, 0.92]}, "highest_power_factor_over_relaxation_time_1e10_W_per_m_K2_s": {"300 K": 3.7, "600 K": 10, "900 K": 19}, "doping_at_that_power_factor_per_cm3": {"300 K": 6e+19, "600 K": 2e+20, "900 K": 4e+20}, "seebeck_coefficient_at_that_power_factor_microvolt_per_K": {"300 K": -130, "600 K": -138, "900 K": -124}, "gap_of_these_bands_eV": 4.9}, "structure": {"cell": {"a": 8.785, "c": 5.412}, "sites": [["Zn", "8d", 0.0464, 0.25, 0.125], ["C", "8d", 0.5686, 0.25, 0.125], ["N", "16e", 0.0724, 0.6913, 0.4201]], "relaxed_in": "r²SCAN", "starting_structure": "a measured one from the Crystallography Open Database"}, "ground_state": {"method": "r²SCAN", "program": "dft", "energy_above_hull_meV_per_atom": 0, "magnetic_order": "none"}, "notes_on_the_results": {"notes": ["The bands are r²SCAN's, corrected by a fit to HSE06's own levels at 36 k-points. Near the edges the fit misses a point that is left out of it by about 2 meV, on average.", "The bands have a gap of 4.90 eV, against a gap of 3.86 eV in r²SCAN with spin–orbit coupling.", "Within 0.3 eV of their bottom, the conduction bands have minima at Γ (one valley).", "The remaining notes are on the crystal's structure and ground state.", "Learned potentials relaxed some other structures of this formula and put them higher, and DFT didn't calculate them, so one may still be lower."]}, "run_times": {"this_property": ["r²SCAN+SOC single point with band energies, 5 runs (16 atoms, 45 k-points): from 13 s (bands at 10 k-points) to 2.2 min (bands at 109 k-points) on 16 vCPUs, summing to 3.7 min.", "Gaussian-process model of a hybrid's correction to the bands, 3 runs: 1 to 2 s each on 4 vCPUs (AMD EPYC), summing to 5 s.", "HSE06+SOC single point with band energies, 2 runs (16 atoms, 3×3×3 k-mesh, light settings): 4.6 min (bands at 12 k-points) and 7.3 min (bands at 18 k-points) on 16 vCPUs (AMD EPYC).", "BoltzTraP2, band interpolation and Boltzmann transport (16 atoms, 16 bands, 120 irreducible k-points): 5 s on 4 vCPUs (AMD EPYC).", "BoltzTraP2, band interpolation and search for valleys (16 atoms, 16 bands, 120 irreducible k-points): 3 s on 4 vCPUs (AMD EPYC).", "Together these used 4.2 vCPU-hours."]}}